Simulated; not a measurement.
{"formula": "K2Cu(SeO3)2", "space_group": "C2/m", "property": "relaxed structure and formation energy", "method": {"name": "r²SCAN+U (U = 3 eV on Cu)", "program": "dft", "known_error": "On oxides, oxysalts and halides of mono- and divalent Cu in our tests, each left out of the fit of its elements' energies, it missed measured formation enthalpies by 0.02 eV per atom on average. Its competing phases and elements may have used any of our builds. Put on one zero, their energies agreed within 0.13 meV per atom in nine of ten, but about one magnetic run in fifty ended in another state."}, "notes": ["A learned potential took the relaxation's first steps, and DFT finished it. No distortion of lower symmetry was looked for, except any that an order of spins or orbitals brings, so the crystal may be unstable against one.", "The hull is built from a list of measured and predicted phases of these elements, in the same method. Most of those were relaxed by a learned potential and then loosely by DFT, which in a few left the potential's cell as it was.", "The energies of the metals with a U, and of O₂, F₂ and Cl₂, each have a shift that is fitted to measured formation enthalpies.", "A label such as O1 counts that element's sites, in the structure's order.", "The formation energy is relative to bcc K, Cu's fitted energy, trigonal Se and O₂'s fitted energy.", "Our list of phases has no other structure of this formula, so none was compared.", "Its gap is called direct or indirect in the zone of the magnetic cell, which is twice as large as the crystal's primitive cell and folds its bands.", "In our tests on ten oxides and oxychlorides of divalent Cu, the gap in r²SCAN with a U missed measured ones by 0.4 eV on average, and was from 1.0 too narrow to 0.4 too wide.", "r²SCAN+U can choose the wrong magnetic order, or give one to a crystal that really has none."], "caution": "Some of these results are doubtful; see the notes after them.", "structure": {"cell": {"a": 9.982, "b": 5.358, "c": 6.847, "beta": 114.99}, "sites": [["K", "4i", 0.1858, 0, 0.5802], ["Cu", "2a", 0, 0, 0], ["Se", "4i", 0.3763, 0, 0.1121], ["O", "4i", 0.2831, 0, 0.2655], ["O", "8j", -0.0056, 0.2508, 0.2102]], "relaxed_in": "r²SCAN+U (U = 3 eV on Cu)", "before_relaxation": {"source": "a guess, made by putting other elements into another crystal's structure, and relaxing or resizing it with learned potentials", "space_group": "C2/m", "cell": {"a": 10.076, "b": 5.341, "c": 6.931, "beta": 115.53}, "sites": [["K", "4i", 0.1882, 0, 0.5811], ["Cu", "2a", 0, 0, 0], ["Se", "4i", 0.3822, 0, 0.1205], ["O", "4i", 0.3002, 0, 0.2843], ["O", "8j", 0.0027, 0.2507, 0.2094]]}}, "values": {"formation_energy_eV_per_atom": -1.347, "energy_above_hull_meV_per_atom": 0, "band_gap_eV": 2.47, "gap_is_direct": false, "least_direct_gap_eV": 2.52, "density_g_per_cm3": 3.96, "volume_Å3_per_atom": 15.09, "magnetic_order": "antiferromagnetic", "kind_of_order_is_decided_in_this_method": true, "net_moment_μB_per_formula_unit": 0.0, "dimensions_of_bonding": 3, "is_polar": false, "nearest_neighbours_Å": {"Se–O": 1.67, "Cu–O": 1.99, "K–O": 2.71}, "neighbours": {"K": "9 O at 2.71 to 3.19 Å and 1 Se at 3.32 Å [2 more Se at 3.62 Å]", "Cu": "6 O (4 at 1.99 and 2 at 2.64 Å)", "Se": "3 O (1 at 1.67 and 2 at 1.72 Å) and 1 K at 3.32 Å", "O1": "1 Se at 1.67 Å, 1 Cu at 2.64 Å and 3 K (1 at 2.71 and 2 at 2.85 Å)", "O2": "1 Se at 1.72 Å, 1 Cu at 1.99 Å (Se–O–Cu 118°) and 3 K (1 at 2.79, 1 at 3.05 and 1 at 3.19 Å)"}, "shortest_distances_of_other_pairs_Å": {"K–K": 3.35, "K–Cu": 3.61}, "lowest_mixture_of_other_formulas": [{"formula": "K2Se2O5", "space_group": "Pbca", "share_of_atoms": 0.818, "formation_energy_eV_per_atom": -1.449, "structure_is_from": "the Materials Project"}, {"formula": "CuO", "space_group": "C2/c", "share_of_atoms": 0.182, "formation_energy_eV_per_atom": -0.813, "structure_is_from": "the Materials Project"}], "energy_above_that_mixture_meV_per_atom": -13}, "notes_on_the_results": {"notes": ["Through its 6 O, Cu shares corners with 6 Se. Through its 3 O, Se shares corners with 3 Cu. That count leaves out K.", "Occupations of the d shells' natural orbitals, out of 1 for each spin, with U = 3 eV on Cu: Cu, majority 1.00 × 3, 0.99 × 2 and minority 1.00 × 3, 0.99, 0.32.", "The electrons with a U may settle in several states, and this is the lowest that a search found in this cell."]}, "run_times": {"relaxation_and_ground_state": ["The learned potential PET-MAD, first guess at the structure, which DFT may not use (11 atoms): 9 s on 4 vCPUs (AMD EPYC).", "r²SCAN+U single point, 12 runs: from 10 s (11 atoms, 45 k-points, light settings) to 33 s (22 atoms, 24 k-points, spin-polarised, light settings) on 4 vCPUs (Intel Xeon), summing to 4.7 min.", "r²SCAN+U single point, 5 runs (spin-polarised): from 7 s (22 atoms, 24 k-points, light settings) to 44 s (22 atoms, 120 k-points) on 16 vCPUs (Intel Xeon), summing to 91 s.", "r²SCAN+U search for the lowest filling of the orbitals, 2 runs (spin-polarised, light settings): 18 s (11 atoms, 16 k-points) and 21 s (22 atoms, 8 k-points) on 4 vCPUs (Intel Xeon).", "r²SCAN+U relaxation (11 atoms, 60 k-points, spin-polarised, 7 steps): 18 s on 16 vCPUs (Intel Xeon).", "r²SCAN+U single point with band energies, 3 runs (22 atoms, 120 k-points, spin-polarised): from 33 s (bands at 15 k-points) to 57 s (bands at 118 k-points) on 16 vCPUs (Intel Xeon), summing to 2.2 min.", "Together these used 87 vCPU-minutes."]}}